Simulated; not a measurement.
{"material": "amorphous SiO₂/largely crystalline HfO₂ with an oxide layer of V, at 3.6×10¹⁴ cations/cm²", "family": "thinner and thicker dipole layers between amorphous silica and largely crystalline hafnia", "design": {"dopant": "V", "codopant": null, "share": 50, "cations": 4}, "added_cations_1e14_per_cm2": {"V": 3.63}, "method": "Learned potentials made this structure. NEP89 quenched the two films, and PET-MAD relaxed them, and then, with every mass set to 25 u, melted the middle of the stack at 5000 K, held it at 3200 K for 4.5 ps, cooled it to 1400 K in 9 ps and then to 100 K, and relaxed it. r²SCAN at 500 eV (PAW, Γ point, dipole correction) then relaxed it for up to 12 steps, towards 0.12 eV/Å. Atoms tagged 0 stayed where the potentials put them, and those tagged 2 moved as one body. The undoped stacks' and crystalline oxides' values were calculated beforehand in the DFT code, with the same PAW files. A threshold shift is the vacuum step of a blank, which is the same stack with a layer of HfO₂, less this stack's. The blank's layer has as many cations as this one. What HSE06 adds to the blank is taken from a blank with eight. No cell was tested for whether bonds still join the silica to the hafnia.", "check_against_measurements": "At this dose the method failed its check. With La, Al and Y, mean shifts from the blank were 0.165 V off, where predicting no shift gives 0.166, though the three came out in the measured order. From the stack with no layer, which wasn't the check's zero, they were 0.05 V off. The measured values were interpolated or scaled from other doses, and the other elements and quantities are unchecked at this one. No measured shift was compared for V.", "limits": "There is no silicon channel, gate metal or fixed charge, and the layer was put at the interface by hand. The potentials have no explicit long-range electrostatics. PET-MAD's energies favour large dipoles more than r²SCAN's do, so it probably exaggerates differences between layers. The slab's free faces can set its gap. The melt's height is fixed by an assumed volume for each oxide, which the added thickness mostly repeats.", "note": "This is one small glass. Its step scatters from glass to glass by 0.6 to 1.2 V, depending on the layer, so only the mean of many is a prediction. A state's shares are as the DFT code divides it among the atoms, and another division would give other shares.", "zero_of_the_shifts": "The blank only adds HfO₂ to HfO₂, which should shift nothing, yet its vacuum step lies 0.21 ± 0.05 V from that of the stack with no layer, for an unknown cause. So the zero of these shifts is unsure by about that much, and those from the blank were mostly more negative than the measured ones. This layer's mean shift is negative from the blank and positive from the stack with no layer, so the calculation doesn't show which way it moves a threshold.", "threshold_shift_of_all_cells_V": {"mean": -0.183, "standard_error": 0.064, "cells": 127, "mean_from_the_stack_with_no_layer": 0.032}, "r2SCAN": {"vacuum_step_hafnia_less_silica_eV": -0.71, "slab_gap_eV": 2.098, "highest_filled_state_shares": {"Si": 0.01, "O": 0.95, "Hf": 0.03, "V": 0.01}, "lowest_empty_state_shares": {"Si": 0.01, "O": 0.27, "Hf": 0.03, "V": 0.7}, "threshold_shift_V": 0.044, "largest_force_left_eV_per_angstrom": 0.112, "dopants": {"V": {"effective_coordination_number": 3.88, "oxygen_bond_angstrom": 1.717, "share_of_its_oxygens_on_Si": 0.4, "share_of_its_oxygens_on_Hf": 0.47}}, "Si_O_Si_bridges": 42, "oxygens_on_one_Si": 11, "O_O_bonds": 0}, "structure_from_the_learned_potentials": {"cell_angstrom": [10.5, 10.5, 28.0], "elements": "Si O Si O O O O O O Si O O Si O O O Si O O O Si O O O Si O O O O O Si O Si Si Si Si Si Si O O O O O Si Si O O O Si O O Si O Si Si O O Si O Si O O O O Si O O O O O Si O O O O Hf O O O O Hf O O Hf O Hf Hf O O O O O Hf O Hf O Hf O Hf Hf Hf O Hf O Hf O Hf O Hf O O Hf O O Hf O Hf O O O O O O Hf Hf Hf Hf O O O O Hf O O O O O O O O O Hf O O V O V O O O O O V O O O O V", "tags": "11010110011110111000000011111010111100011100100100101001100110111001000112222112122212121111211211121212221122211211221112111221122222221111221211111111111111", "positions_angstrom": [[1.125, 3.12, 13.861], [9.946, 5.942, 17.881], [9.562, 9.841, 6.376], [10.137, 6.236, 10.417], [8.583, 8.67, 5.767], [1.326, 3.402, 12.284], [3.186, 1.689, 11.379], [3.155, 3.699, 7.931], [9.185, 4.072, 5.671], [2.938, 6.817, 13.748], [2.679, 10.134, 10.053], [1.346, 0.135, 12.26], [7.929, 8.43, 9.474], [2.905, 9.26, 7.663], [4.142, 8.006, 9.852], [5.773, 3.362, 9.828], [2.848, 8.786, 9.214], [1.441, 1.63, 7.366], [7.373, 2.01, 5.85], [2.531, 6.176, 7.38], [7.741, 3.559, 6.302], [5.068, 5.57, 7.66], [2.299, 7.861, 5.44], [6.284, 1.317, 8.122], [2.791, 0.171, 11.552], [1.549, 3.008, 9.731], [9.543, 8.602, 9.381], [8.172, 9.035, 15.245], [9.244, 0.148, 11.835], [8.574, 0.166, 7.392], [10.479, 9.852, 12.498], [7.752, 3.458, 7.957], [3.987, 6.642, 10.768], [6.936, 2.535, 9.045], [5.282, 4.198, 11.148], [7.866, 0.512, 11.064], [7.122, 0.737, 6.865], [2.515, 6.272, 5.763], [0.587, 4.054, 7.386], [10.117, 7.872, 16.301], [3.683, 4.015, 11.349], [5.379, 5.834, 11.069], [2.121, 0.061, 5.462], [1.067, 1.28, 5.797], [8.598, 5.811, 10.62], [4.037, 5.784, 5.286], [10.129, 0.573, 5.463], [1.539, 7.877, 9.545], [3.575, 5.255, 8.215], [0.416, 9.106, 6.887], [8.057, 4.435, 10.952], [7.108, 8.424, 6.466], [1.485, 4.327, 14.835], [5.492, 5.781, 6.1], [1.964, 9.177, 6.337], [7.32, 9.717, 10.228], [5.943, 9.764, 14.527], [1.657, 3.068, 8.102], [7.347, 8.009, 8.026], [2.403, 3.069, 11.129], [7.688, 7.114, 10.418], [6.373, 9.893, 6.307], [3.131, 6.94, 12.11], [3.225, 5.684, 9.701], [0.133, 7.801, 10.282], [0.985, 2.749, 5.088], [1.237, 5.369, 5.215], [4.769, 1.482, 13.86], [6.233, 7.219, 5.834], [6.572, 4.59, 5.774], [0.334, 4.105, 5.785], [0.089, 8.398, 11.791], [0.552, 7.955, 19.37], [2.322, 8.106, 21.091], [0.559, 3.173, 22.906], [4.07, 6.992, 21.378], [5.816, 5.586, 20.892], [0.638, 1.254, 19.262], [3.967, 1.917, 19.305], [7.575, 0.366, 22.843], [5.918, 5.781, 18.724], [4.066, 3.177, 22.905], [0.565, 0.364, 22.849], [4.064, 1.742, 21.38], [6.821, 0.923, 12.237], [0.57, 6.99, 21.385], [9.327, 4.447, 18.96], [7.562, 3.176, 22.902], [5.958, 3.602, 12.5], [5.243, 6.23, 16.889], [4.161, 3.053, 15.844], [9.35, 2.852, 17.597], [9.313, 4.325, 22.48], [9.455, 4.816, 15.538], [5.81, 2.499, 18.662], [2.309, 0.329, 20.895], [1.465, 9.791, 19.189], [2.141, 1.897, 14.319], [9.272, 0.912, 18.368], [2.312, 4.324, 22.48], [0.676, 5.862, 15.922], [5.814, 2.857, 21.085], [6.81, 10.133, 16.521], [4.063, 5.616, 22.846], [0.56, 1.739, 21.378], [4.077, 8.425, 22.906], [8.956, 2.95, 15.567], [0.61, 3.85, 19.447], [5.816, 4.326, 22.474], [7.57, 8.425, 22.904], [5.821, 8.109, 21.083], [3.919, 7.932, 17.53], [3.004, 9.534, 18.178], [9.314, 5.585, 20.899], [2.335, 3.225, 18.701], [3.578, 10.495, 15.591], [9.324, 9.578, 22.476], [9.324, 8.107, 21.091], [7.202, 2.503, 14.677], [8.103, 9.578, 18.046], [7.669, 6.883, 19.146], [0.575, 8.422, 22.912], [3.73, 8.188, 14.35], [3.743, 5.039, 16.243], [9.375, 7.892, 18.295], [7.566, 1.741, 21.374], [5.823, 9.574, 22.475], [7.606, 1.65, 19.311], [4.282, 6.993, 19.242], [5.818, 0.333, 20.892], [7.562, 5.618, 22.852], [7.57, 6.992, 21.379], [4.067, 0.366, 22.848], [2.312, 2.853, 21.094], [9.319, 0.332, 20.888], [2.307, 5.581, 20.896], [3.926, 9.928, 12.433], [6.089, 1.38, 17.095], [7.166, 4.169, 18.684], [10.42, 9.735, 14.14], [0.564, 5.614, 22.857], [2.322, 9.575, 22.48], [5.571, 8.863, 17.123], [9.313, 2.86, 21.086], [4.34, 9.791, 14.16], [3.844, 5.62, 14.337], [3.136, 1.724, 15.708], [2.593, 6.792, 16.575], [10.174, 2.478, 14.133], [9.007, 0.722, 16.239], [2.003, 4.548, 17.273], [2.2, 1.852, 17.098], [9.67, 9.503, 15.684], [7.958, 1.77, 10.058], [0.029, 9.823, 17.714], [1.402, 6.846, 14.228], [4.498, 4.179, 18.336], [6.189, 2.118, 13.352]]}, "structure_after_r2SCAN": {"cell_angstrom": [10.5, 10.5, 28.0], "elements": "Si O Si O O O O O O Si O O Si O O O Si O O O Si O O O Si O O O O O Si O Si Si Si Si Si Si O O O O O Si Si O O O Si O O Si O Si Si O O Si O Si O O O O Si O O O O O Si O O O O Hf O O O O Hf O O Hf O Hf Hf O O O O O Hf O Hf O Hf O Hf Hf Hf O Hf O Hf O Hf O Hf O O Hf O O Hf O Hf O O O O O O Hf Hf Hf Hf O O O O Hf O O O O O O O O O Hf O O V O V O O O O O V O O O O V", "tags": "11010110011110111000000011111010111100011100100100101001100110111001000112222112122212121111211211121212221122211211221112111221122222221111221211111111111111", "positions_angstrom": [[1.111, 2.952, 13.816], [9.877, 5.68, 17.792], [9.562, 9.841, 6.376], [10.155, 6.171, 10.374], [8.583, 8.67, 5.767], [1.299, 3.314, 12.257], [3.186, 1.629, 11.384], [3.155, 3.699, 7.931], [9.185, 4.072, 5.671], [2.88, 6.666, 13.706], [2.65, 10.102, 10.03], [1.324, 0.072, 12.237], [7.945, 8.38, 9.472], [2.905, 9.26, 7.663], [4.143, 7.978, 9.845], [5.795, 3.34, 9.836], [2.848, 8.755, 9.204], [1.441, 1.63, 7.366], [7.373, 2.01, 5.85], [2.531, 6.176, 7.38], [7.741, 3.559, 6.302], [5.068, 5.57, 7.66], [2.299, 7.861, 5.44], [6.284, 1.317, 8.122], [2.766, 0.113, 11.535], [1.541, 2.962, 9.719], [9.553, 8.541, 9.346], [8.137, 8.817, 15.118], [9.246, 0.092, 11.829], [8.574, 0.166, 7.392], [10.47, 9.77, 12.483], [7.752, 3.458, 7.957], [3.978, 6.613, 10.762], [6.955, 2.519, 9.048], [5.259, 4.157, 11.148], [7.887, 0.468, 11.039], [7.122, 0.737, 6.865], [2.515, 6.272, 5.763], [0.587, 4.054, 7.386], [10.029, 7.615, 16.217], [3.658, 3.964, 11.298], [5.363, 5.793, 11.07], [2.121, 0.061, 5.462], [1.067, 1.28, 5.797], [8.624, 5.753, 10.63], [4.037, 5.784, 5.286], [10.129, 0.573, 5.463], [1.546, 7.83, 9.511], [3.575, 5.255, 8.215], [0.416, 9.106, 6.887], [8.089, 4.388, 11.001], [7.108, 8.424, 6.466], [1.473, 4.136, 14.819], [5.492, 5.781, 6.1], [1.964, 9.177, 6.337], [7.341, 9.669, 10.219], [5.928, 9.581, 14.392], [1.657, 3.068, 8.102], [7.347, 8.009, 8.026], [2.39, 3.001, 11.115], [7.712, 7.05, 10.394], [6.373, 9.893, 6.307], [3.089, 6.873, 12.079], [3.214, 5.666, 9.694], [0.141, 7.738, 10.246], [0.985, 2.749, 5.088], [1.237, 5.369, 5.215], [4.75, 1.323, 13.803], [6.233, 7.219, 5.834], [6.572, 4.59, 5.774], [0.334, 4.105, 5.785], [0.086, 8.33, 11.752], [0.469, 7.704, 19.261], [2.245, 7.824, 20.982], [0.482, 2.891, 22.797], [3.994, 6.71, 21.269], [5.739, 5.304, 20.783], [0.566, 0.996, 19.152], [3.889, 1.657, 19.196], [7.498, 0.084, 22.734], [5.835, 5.5, 18.624], [3.99, 2.895, 22.795], [0.488, 0.082, 22.74], [3.987, 1.46, 21.27], [6.808, 0.868, 12.183], [0.494, 6.708, 21.275], [9.25, 4.189, 18.878], [7.485, 2.894, 22.793], [5.9, 3.538, 12.504], [5.17, 5.982, 16.792], [4.159, 2.846, 15.788], [9.304, 2.605, 17.511], [9.236, 4.043, 22.37], [9.4, 4.607, 15.433], [5.738, 2.233, 18.56], [2.232, 0.047, 20.785], [1.395, 9.526, 19.08], [2.166, 1.745, 14.214], [9.205, 0.67, 18.266], [2.235, 4.043, 22.37], [0.607, 5.673, 15.862], [5.737, 2.575, 20.975], [6.752, 9.894, 16.393], [3.986, 5.334, 22.736], [0.483, 1.457, 21.268], [4.0, 8.143, 22.797], [8.931, 2.752, 15.495], [0.525, 3.595, 19.375], [5.738, 4.044, 22.364], [7.493, 8.143, 22.795], [5.744, 7.827, 20.974], [3.875, 7.692, 17.426], [2.92, 9.282, 18.055], [9.236, 5.303, 20.79], [2.256, 2.987, 18.632], [3.575, 10.322, 15.524], [9.246, 9.296, 22.366], [9.247, 7.825, 20.982], [7.161, 2.338, 14.638], [8.049, 9.315, 17.897], [7.593, 6.61, 19.043], [0.498, 8.14, 22.802], [3.688, 8.018, 14.335], [3.659, 4.814, 16.153], [9.287, 7.62, 18.209], [7.489, 1.459, 21.264], [5.746, 9.292, 22.365], [7.535, 1.374, 19.199], [4.216, 6.752, 19.134], [5.741, 0.051, 20.783], [7.484, 5.336, 22.742], [7.493, 6.71, 21.27], [3.99, 0.084, 22.739], [2.235, 2.571, 20.985], [9.242, 0.05, 20.779], [2.23, 5.299, 20.787], [3.868, 9.789, 12.388], [6.02, 1.122, 16.99], [7.099, 3.896, 18.581], [10.415, 9.577, 14.114], [0.488, 5.332, 22.747], [2.245, 9.293, 22.371], [5.519, 8.621, 16.981], [9.236, 2.578, 20.977], [4.311, 9.608, 14.092], [3.774, 5.443, 14.253], [3.111, 1.538, 15.63], [2.521, 6.568, 16.491], [10.18, 2.269, 14.09], [8.936, 0.489, 16.142], [1.948, 4.335, 17.24], [2.122, 1.653, 16.98], [9.615, 9.277, 15.63], [7.987, 1.729, 10.034], [-0.03, 9.579, 17.589], [1.335, 6.671, 14.162], [4.436, 3.931, 18.265], [6.14, 2.021, 13.307]]}, "run_times": ["melt and quench of 2 cells with the learned potential PET-MAD, 64 runs (158 atoms): 4,164 to 5,514 s each on 4 vCPUs (AMD EPYC).", "r²SCAN relaxation, 128 runs (158 atoms): 107 to 878 s each on 16 vCPUs (AMD EPYC, Intel Xeon).", "HSE06 single point, 4 runs (158 atoms): 490 to 1,251 s each on 16 vCPUs (AMD EPYC, Intel Xeon)."]}